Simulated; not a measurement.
{"formula": "LaNb2O6Cl", "space_group": "Pnma", "property": "refractive index and optical absorption", "method": {"name": "r²SCAN by independent particles, moved to HSE06's gap, without excitons, local fields, phonons or spin–orbit coupling", "program": "dft", "known_error": "In our tests on 54 crystals with direct gaps over 1.2 eV, it missed the refractive index measured below the gap by 3% on average, while Abbe numbers were about a quarter too high, and absorption near the edge was often only half the measured."}, "notes": ["r²SCAN misplaces the f levels of La, so the transitions from or to them are unreliable.", "The onsets share the error of HSE06's gap. In our tests on 35 oxides of early transition metals to which it gave over 4 eV, HSE06's gap was always wider than the measured one, mostly an edge of absorption, by 1.0 eV on average.", "The remaining notes are on the crystal's structure and ground state.", "In a wide-gap oxide of Ti, V, Nb, Ta, Mo or W, the gap in r²SCAN is typically 0 to 15% below the measured edge of absorption, by our tests."], "structure": {"cell": {"a": 9.814, "b": 7.314, "c": 8.386}, "sites": [["La", "4c", 0.179, 0.25, 0.31], ["Nb", "4a", 0, 0, 0], ["Nb", "4c", 0.2627, 0.25, 0.7661], ["O", "4c", 0.1685, 0.25, 0.5861], ["O", "4c", 0.4957, 0.25, 0.4203], ["O", "8d", 0.1053, 0.5561, 0.1971], ["O", "8d", 0.1726, 0.0488, 0.884], ["Cl", "4c", 0.3944, 0.25, 0.0699]], "relaxed_in": "r²SCAN", "starting_structure": "a calculated one from the Materials Project"}, "values": {"refractive_index_at_long_wavelengths": 2.15, "electronic_permittivity": 4.64, "refractive_index_at_589_nm": 2.22, "refractive_index_at_589_nm_by_polarisation": {"along a": 2.21, "along b": 2.2, "along c": 2.25}, "birefringence_at_long_wavelengths": 0.048, "birefringence_at_589_nm": 0.049, "abbe_number": 23, "onset_of_direct_absorption_at_1_per_μm_eV": 4.44, "onset_above_band_gap_eV": 0.29, "onset_of_direct_absorption_at_10_per_μm_eV": 4.78, "direct_absorption_at_589_nm_per_μm": 0, "efficiency_of_an_ideal_solar_cell_0.5_μm_thick_by_direct_absorption_percent": 0.0}, "ground_state": {"method": "r²SCAN", "program": "dft", "energy_above_hull_meV_per_atom": 5, "magnetic_order": "none"}, "notes_on_the_results": {"notes": ["Every transition is moved up by 0.92 eV, which makes the least direct gap 4.15 eV, as in HSE06. That is also its band gap.", "The transition across r²SCAN's least direct gap, at Γ, is forbidden or nearly so: its Kane energy 2|p|²/m is under 0.01 eV. The first transition at that point whose mean Kane energy is 1 eV or more lies 0.63 eV higher.", "The polarisations' onsets lie close together: their spread, from where one reaches 1 per μm to where all do, is 0.03 eV.", "Up to 11 eV, the mean ε₂, smoothed by 0.1 eV, has peaks of 7.8 at 5.6 eV and 4.9 at 9.6 eV."]}, "run_times": {"this_property": ["HSE06 single point with band energies (40 atoms, 12 k-points, bands at 7 k-points): 38 s on 16 vCPUs (AMD EPYC).", "r²SCAN single point with independent-particle optics (40 atoms, 36 k-points, 374 bands, k·p interpolation between the k-points): 63 s on 16 vCPUs (AMD EPYC).", "r²SCAN single point with independent-particle optics (40 atoms, 36 k-points, 1 k-point for the optics, 152 empty bands): 29 s on 16 vCPUs (AMD EPYC).", "Together these used 35 vCPU-minutes."]}}